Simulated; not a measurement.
{"molecule": "CClBr3", "what": "The cross section and rate for the ionisation of tribromochloromethane by electrons, with its polarisability, in the gas", "formula": "CBr3Cl", "about": "Each species is calculated as one molecule in vacuum, in its lowest form found. Molecules are chosen to fill series, and some have never been made.", "series": ["The ions of MClBr3, in the gas", "The ions of CBr3X, in the gas", "The ions of CClX3, in the gas", "The ions of CCl₄₋ₙBrₙ, in the gas", "The ions of CClBrₙ, in the gas"], "method": {"structure": "The lowest form found of the neutral, a singlet, from starts that the learned potential OrbMol-v2 proposed. It was relaxed in ωB97X-D3(BJ), in PySCF.", "cross_section": "The binary-encounter-Bethe (BEB) model of Kim and Rudd (Phys. Rev. A 50, 3954), a formula with no fitted constant, on the binding and kinetic energies of Hartree–Fock orbitals from PySCF 2.15.1. Those are in def2-TZVP. The level with the largest share (93%) of the orbital that ωB97X-D3(BJ)'s ion lacks is moved to ωB97M-V's vertical ionisation energy, as is any that lies above that, and the others keep Hartree–Fock's energies, which are often too deep. The rates depend strongly on those levels, so they're rougher than the peak. It's the total over all the ions that a collision gives, but leaves out excitation followed by autoionisation. Orbitals of like energies are listed together. Atoms beyond Ne have that basis uncontracted, and SBKJC core potentials, after Huo and Kim (Chem. Phys. Lett. 319, 576). Ionisation from those cores is left out.", "on_G₀W₀'s_levels": "The same sum, on ωB97X-D3(BJ)'s orbitals in that basis, with their binding energies from PySCF's G₀W₀ (density-fitted, by analytic continuation), and with no level moved. Each estimates a band of the photoelectron spectrum, without spin–orbit coupling, though beyond about 20 eV a real band often breaks up into satellites. Levels that DFT puts deeper than 40 eV only keep DFT's energies, and are marked so. A level's make-up is Löwdin's, in the free atoms' orbitals.", "dipole_and_polarisability": "ωB97M-V without its VV10 term, in PySCF, with all electrons in x2c-TZVPPall and diffuse functions. The polarisability is the electronic part alone, from the dipole in small static fields."}, "checks_against_measurements": ["On 13 measured peak cross sections of main-group molecules (etchants, CO2 and halides of Si, Ga, Ge and Sn), BEB on Hartree–Fock's levels is off by a mean of 1.54 Å² (20.6%), and it misses the limits that were set beforehand (20% in values, 50% in their differences, and 85% of those with the right sign). Its mean signed error is -9.8%, and its largest is 3.71 Å². Its differences between related molecules are 38% off, and 10 of the 11 that are clearly not zero have the right sign. On those 13, BEB on G₀W₀'s levels is off by 22.7%, and misses the limits too. On 7 more (alcohols, oxides of nitrogen and C2H2), which are too few to judge, the two are off by 12.5% and 20.6%, or 16.1% and 19.5% with a rough value for SiMe4.", "The rates, and the cross sections away from the peak, aren't checked.", "On 240 measured photoelectron bands up to 20 eV, of 50 small closed-shell molecules with no metal (matched in order), G₀W₀ is off by a mean of 0.24 eV (1.6%) and at most 1.0 eV, which passes the limit of 3% that was set beforehand. On 58 measured first bands of closed shells, many with heavy atoms, G₀W₀ is off by a mean of 0.15 eV (1.3%) and at most 0.5 eV, which passes the limit of 3% that was set beforehand. Radicals' aren't checked.", "On 16 measured polarisabilities (of hydrides, halides, three metallocenes and OsO4), ωB97M-V is off by a mean of 0.31 Å³ (3.6%), which passes the limit of 6% that was set beforehand, as do its trends. Its mean signed error is -2.2%, and its largest is 0.93 Å³. Its differences between related molecules are 11% off, and 23 of the 23 that are clearly not zero have the right sign."], "vertical_ionisation_energy_eV": {"ωB97M-V": 10.4, "PBE0-D3(BJ)": 10.03, "r²SCAN-D4": 9.85, "B2GP-PLYP-D3(BJ)": 10.22, "CCSD(T)": 10.43}, "Hartree–Fock_orbitals_[binding_eV,kinetic_eV,electrons]": [[11.1, 20.6, 2, "moved to the ionisation energy"], [11.4, 20.9, 4], [12.2, 21.4, 6], [13.5, 20.8, 4], [16.7, 22.1, 4], [17.0, 24.9, 2], [22.1, 29.1, 2], [28.8, 14.6, 4], [29.9, 15.8, 2], [33.5, 19.5, 2], [312.1, 436.5, 2]], "BEB_cross_section_Å²": {"12 eV": 0.394, "15 eV": 2.66, "20 eV": 6.58, "30 eV": 11.6, "50 eV": 15.4, "70 eV": 15.9, "100 eV": 15.1, "200 eV": 11.5, "500 eV": 6.53, "1000 eV": 3.9}, "its_peak": {"eV": 66, "Å²": 15.9}, "BEB_rate_coefficient_for_Maxwellian_electrons_m³_per_s": {"kT = 2 eV": {"value": 3.6e-16, "with_the_methods'_highest_and_lowest_ionisation_energies": [3.6e-16, 4.1e-16]}, "kT = 3 eV": {"value": 3.3e-15, "with_the_methods'_highest_and_lowest_ionisation_energies": [3.3e-15, 3.6e-15]}, "kT = 5 eV": {"value": 2.3e-14, "with_the_methods'_highest_and_lowest_ionisation_energies": [2.3e-14, 2.4e-14]}, "kT = 10 eV": {"value": 1.2e-13, "with_the_methods'_highest_and_lowest_ionisation_energies": [1.2e-13, 1.2e-13]}}, "on_G₀W₀'s_levels": {"G₀W₀_levels_[binding_eV,kinetic_eV,electrons,make-up]": [[10.5, 20.8, 2, "100% Br 4p"], [10.8, 21.5, 4, "87% Br 4p"], [11.6, 21.4, 6, "78% Br 4p"], [12.6, 20.4, 4, "52% Br 4p, 47% Cl 3p"], [15.6, 22.8, 4, "43% Br 4p, 32% C 2p"], [16.0, 25.4, 2, "34% Cl 3p, 29% C 2p"], [19.9, 30.0, 2, "30% Br 4s, 23% C 2s"], [25.1, 14.8, 4, "82% Br 4s"], [25.7, 15.9, 2, "46% Cl 3s, 34% Br 4s"], [28.5, 20.1, 2, "33% C 2s, 28% Br 4s"], [285.7, 436.0, 2, "100% C 1s", "DFT's"]], "BEB_cross_section_Å²": {"12 eV": 0.709, "15 eV": 3.44, "20 eV": 7.84, "30 eV": 13.4, "50 eV": 17.3, "70 eV": 17.7, "100 eV": 16.7, "200 eV": 12.6, "500 eV": 7.08, "1000 eV": 4.22}, "its_peak": {"eV": 64, "Å²": 17.8}, "BEB_rate_coefficient_for_Maxwellian_electrons_m³_per_s": {"kT = 2 eV": 4.9e-16, "kT = 3 eV": 4.2e-15, "kT = 5 eV": 2.7e-14, "kT = 10 eV": 1.4e-13}, "agreement": "Its first level, at 10.52 eV, is within 1% of ωB97M-V's vertical ionisation energy without its spin–orbit shift. Its peak is 11% above that on Hartree–Fock's levels, and its rate at kT = 3 eV is 27% above theirs."}, "in_ωB97M-V": {"dipole_moment_D": 0.12, "mean_polarisability_Å³": 13.6}, "atoms_in_ωB97X-D3(BJ)_Å": "C 0.000 0.000 0.000; Cl 0.421 -1.701 -0.036; Br 0.038 0.714 -1.786; Br 1.261 0.955 1.095; Br -1.767 0.213 0.729", "run_times": ["ωB97X-D3(BJ) relaxations of a neutral species, with its vibrations, and its single points in four functionals and with spin–orbit coupling, and its ions at that structure, its Hartree–Fock orbitals and its dipole in small fields, in PySCF (5 atoms): 469 s on 8 vCPUs (Intel Xeon).", "ωB97X-D3(BJ) single points of a neutral and its cation, with the neutral's Hartree–Fock orbitals and G0W0 levels, in PySCF (5 atoms): 118 s on 4 vCPUs (AMD EPYC)."]}